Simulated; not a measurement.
{"formula": "Ba3P2", "space_group": "I-42d", "property": "relaxed structure and formation energy", "method": {"name": "r²SCAN+rVV10", "program": "dft"}, "notes": ["A learned potential took the relaxation's first steps, and DFT finished it. No distortion of lower symmetry was looked for, except any that an order of spins or orbitals brings, so the crystal may be unstable against one.", "The hull is built from a list of measured and predicted phases of these elements, in the same method. Most of those were relaxed by a learned potential and then loosely by DFT, which in a few left the potential's cell as it was.", "A label such as Ba1 counts that element's sites, in the structure's order.", "The formation energy is relative to bcc Ba and black P (measured enthalpies usually start from red P or else from white P, which lies higher).", "The relaxed crystal is itself among the listed phases, one from the Materials Project."], "caution": "Some of these results are doubtful; see the notes after them.", "values": {"formation_energy_eV_per_atom": -1.259, "energy_above_hull_meV_per_atom": 0, "cohesive_energy_eV_per_atom": 4.01, "band_gap_eV": 0.35, "density_g_per_cm3": 4.5, "volume_Å3_per_atom": 34.96, "magnetic_order": "none", "dimensions_of_bonding": 3, "is_polar": false, "nearest_neighbours_Å": {"Ba–P": 3.11}, "neighbours": {"Ba1": "6 P at 3.18 to 3.79 Å and 2 Ba at 3.71 Å [BaP₆ octahedron, uneven bonds, angles 79 to 109°]", "Ba2": "5 P at 3.11 to 3.57 Å", "Ba3": "5 P at 3.24 to 3.50 Å", "P1": "8 Ba (2 at 3.18, 2 at 3.20 and 4 at 3.50 Å)", "P2": "8 Ba at 3.22 to 3.59 Å", "P3": "8 Ba at 3.11 to 3.79 Å"}, "shortest_distances_of_other_pairs_Å": {"Ba–Ba": 3.58}, "lowest_mixture_of_other_formulas": [{"formula": "Ba5P3", "space_group": "P6_3/mcm", "share_of_atoms": 0.533, "formation_energy_eV_per_atom": -1.191, "structure_is_by_analogy": true}, {"formula": "Ba4P3", "space_group": "Pbam", "share_of_atoms": 0.467, "formation_energy_eV_per_atom": -1.28, "structure_is_from": "the Materials Project"}], "energy_above_that_mixture_meV_per_atom": -26}, "measured": ["Measured on Ba3P2 (phase not stated): formation enthalpy -118 kcal/mol, or -1.02 eV/atom (298 K).", "Measured on Ba3P2 (phase not stated): formation enthalpy -118 kcal/mol (298 K)."], "structure": {"cell": {"a": 9.775, "c": 29.275}, "sites": [["Ba", "16e", 0.0633, 0.1862, 0.0653], ["Ba", "16e", 0.0692, 0.188, 0.3909], ["Ba", "16e", 0.0851, 0.1622, 0.7319], ["P", "8c", 0, 0, 0.1652], ["P", "8d", 0.3783, 0.25, 0.125], ["P", "16e", 0.138, 0.2399, 0.2885]], "relaxed_in": "r²SCAN+rVV10", "before_relaxation": {"source": "a calculated one from the Materials Project", "space_group": "I-42d", "cell": {"a": 9.897, "c": 29.648}, "sites": [["Ba", "16e", 0.0604, 0.189, 0.0647], ["Ba", "16e", 0.0674, 0.19, 0.3901], ["Ba", "16e", 0.0846, 0.1631, 0.7311], ["P", "8c", 0, 0, 0.1647], ["P", "8d", 0.3782, 0.25, 0.125], ["P", "16e", 0.1391, 0.2389, 0.2882]]}}, "notes_on_the_results": {"notes": ["Through its 6 P, Ba1 shares faces with 5 Ba, edges with 6 Ba, and corners with 15 Ba (Ba–P–Ba 127 to 167°). Through its 5 P, Ba2 shares faces with 2 Ba, edges with 8 Ba, and corners with 13 Ba (Ba–P–Ba 98 to 157°). Through its 5 P, Ba3 shares faces with 3 Ba, edges with 5 Ba, and corners with 16 Ba (Ba–P–Ba 98 to 167°).", "Learned potentials relaxed some other structures of this formula and put them higher, and DFT didn't calculate them, so one may still be lower. The nearest is in space group Ia-3, and is estimated to lie about 55 meV per atom higher.", "No moments survive from a start with parallel spins.", "Whether the band gap is direct is left open, since the calculated cell is nearly 3 copies of a smaller one, whose bands it folds together.", "In r²SCAN+rVV10, a gap as narrow as this crystal's is often half the real one, or less."], "on_the_method": {"known_error": "On compounds with a large volume per atom in our tests, it missed measured formation enthalpies by 0.06 eV per atom and volumes by 1.7% on average. Its competing phases and elements may have used any of our builds. Put on one zero, their energies agreed within 0.13 meV per atom in nine of ten, but about one magnetic run in fifty ended in another state."}}, "run_times": {"relaxation_and_ground_state": ["The learned potential PET-MAD, first guess at the structure, which DFT may not use (40 atoms): 18 s on 4 vCPUs (AMD EPYC).", "r²SCAN+rVV10 single point, 3 runs (40 atoms): from 19 s (9 k-points, spin-polarised, light settings) to 20 s (32 k-points) on 16 vCPUs (AMD EPYC), summing to 59 s.", "r²SCAN+rVV10 single point (40 atoms, 9 k-points, light settings): 27 s on 4 vCPUs (AMD EPYC).", "r²SCAN+rVV10 relaxation (40 atoms, 3×3×3 k-mesh, 6 steps): 37 s on 16 vCPUs (AMD EPYC).", "r²SCAN+rVV10 single point with band energies, 2 runs (40 atoms, 32 k-points): 20 s (bands at 3 k-points) and 54 s (bands at 29 k-points) on 16 vCPUs (AMD EPYC).", "Together these used 48 vCPU-minutes."]}}